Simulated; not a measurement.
{"material": "amorphous Ge₁₀Te₉₀ oxide", "nominal_atomic_percent": {"Ge": 3.33, "O": 66.67, "Te": 30.0}, "how_its_cells_were_made": "The learned potential PET-MAD-S 1.6 cooled 6 melts of about 100 atoms (starting temperature 2700 to 3300 K) at 60 to 72 K/ps, with its pressure corrected to DFT's, to 45% of their starting temperature, and then to 300 K in a few ps. VASP, in r²SCAN+rVV10 without spin, then relaxed each glass's atoms and volume at 0 K. Springs kept the hot anions from pairing. So fast a quench leaves more disorder than a real glass has, and the composition may really crystallise or unmix.", "cell": "Number 4 of 6. One cell's values scatter about the glass's.", "atoms_in_the_cell": {"Ge": 3, "O": 66, "Te": 30}, "structure": {"method": "A learned potential's quench, last relaxed in r²SCAN+rVV10 by our DFT code.", "cubic_cell_side_angstrom": 11.465, "positions_angstrom": {"Ge": [[9.16, 9.04, 8.77], [4.19, 3.9, 1.89], [0.5, 3.49, 6.81]], "O": [[5.1, 11.13, 1.4], [8.39, 0.39, 2.6], [2.12, 10.76, 8.3], [7.93, 0.23, 0.15], [8.9, 5.29, 1.14], [1.72, 8.8, 6.58], [6.42, 11.46, 8.35], [1.8, 7.08, 8.46], [10.54, 5.78, 10.15], [8.09, 4.52, 3.81], [9.75, 0.77, 7.92], [2.52, 4.32, 1.09], [9.58, 3.42, 8.67], [3.31, 10.25, 3.64], [10.76, 10.99, 2.91], [8.57, 5.27, 6.84], [8.7, 8.0, 11.26], [1.33, 7.35, 11.17], [5.05, 4.99, 0.61], [6.86, 9.11, 1.58], [1.14, 7.28, 2.3], [11.28, 9.11, 0.75], [5.65, 8.19, 4.31], [7.7, 5.15, 10.06], [7.12, 2.57, 10.92], [3.33, 2.84, 3.23], [6.8, 3.56, 8.15], [9.32, 0.16, 5.31], [8.84, 2.67, 1.59], [7.34, 7.52, 6.19], [4.16, 5.42, 3.05], [2.96, 5.78, 5.75], [0.91, 1.98, 7.61], [1.53, 3.5, 5.34], [3.59, 8.61, 10.66], [4.36, 2.32, 0.8], [11.3, 4.04, 0.98], [9.09, 7.29, 8.38], [0.79, 2.07, 3.08], [4.65, 9.32, 8.01], [8.95, 9.8, 7.16], [2.86, 4.29, 8.12], [10.84, 8.94, 5.28], [3.05, 0.18, 10.95], [4.91, 2.16, 9.09], [5.85, 7.38, 11.02], [3.7, 5.93, 9.91], [10.38, 3.33, 6.04], [6.09, 10.6, 3.83], [9.41, 10.34, 9.98], [0.38, 6.42, 4.87], [0.43, 4.93, 7.77], [5.86, 3.62, 2.71], [4.29, 3.06, 6.39], [2.41, 9.56, 1.38], [11.06, 8.88, 8.58], [3.96, 0.59, 7.01], [10.52, 0.34, 0.45], [0.39, 0.38, 9.74], [9.93, 7.64, 2.69], [7.23, 8.88, 8.93], [5.8, 4.98, 5.36], [8.34, 8.98, 4.2], [0.34, 0.75, 5.15], [1.25, 2.91, 10.29], [2.8, 7.74, 4.0]], "Te": [[1.75, 5.34, 9.28], [9.44, 4.4, 10.56], [5.12, 9.44, 2.68], [6.11, 5.32, 3.55], [11.19, 7.24, 0.96], [9.41, 10.61, 1.44], [8.69, 3.36, 7.05], [4.28, 4.91, 6.79], [3.22, 10.15, 6.93], [7.36, 7.4, 0.85], [9.94, 0.71, 9.98], [4.09, 6.69, 0.1], [1.76, 9.17, 3.21], [9.74, 7.61, 4.56], [1.94, 1.32, 9.11], [3.5, 0.66, 1.24], [1.27, 2.92, 0.79], [2.15, 1.94, 4.41], [10.39, 1.1, 3.92], [6.05, 3.75, 9.94], [7.46, 6.54, 7.79], [5.49, 1.66, 7.36], [1.97, 5.96, 3.99], [6.82, 9.33, 5.28], [5.81, 10.05, 9.4], [0.37, 7.66, 7.27], [9.47, 4.21, 2.56], [7.26, 1.52, 1.35], [1.82, 9.23, 10.98], [10.45, 10.93, 6.69]]}}, "density": {"method": "The volume that VASP's r²SCAN+rVV10 gave after the learned potential's quench.", "known_error": "It was 4% from the measured density (root mean square) in 45 oxide glasses and dense films.", "g_per_cm3": 5.62}, "thermal_conductivity": {"method": "Calculated by the harmonic theory of Allen and Feldman, in r²SCAN+rVV10 without spin, by our plane-wave PAW DFT code. That relaxed the cell's atoms again at its volume, to 0.003 eV/Å, and found its force constants by perturbation theory, at 500 eV and Γ. They were interpolated to 4×4×4 wavevectors, with the long-ranged forces of the Born charges. A mode's diffusivity sums its couplings to the others by the heat flux, and we gave that sum's delta function a Gaussian's standard deviation of 0.94 meV, which is four spacings of the lower half of the modes. The modes have Bose–Einstein statistics, and the structure is frozen at every temperature. Anharmonicity, the long free paths of sound waves, any electrons' heat and a film's interfaces are left out.", "known_error": "It usually reads low, and it failed its check on films. For about 55 bulk oxide glasses at room temperature, it gave a median 0.8 of the measured value, and 0.65 to 1.1 for eight in ten. About a quarter of those were measured as diffusivities, which we multiplied by our own heat capacities. For 19 oxide and nitride films the median was 0.8 too, but that range was 0.5 to 1.6, and it predicted the changes between one laboratory's films no better than assuming none. In–Zn and In–Ga–Zn oxides read 0.45 to 0.75, and no oxide of Hf or Zr could be checked. Other temperatures are nearly unchecked, and the cold values can be much lower still, as Si₃N₄'s was at 100 K.", "at_300_k_w_per_m_k": 0.517, "along_x_y_and_z_at_300_k_w_per_m_k": [0.533, 0.488, 0.53], "by_temperature_w_per_m_k": {"100 K": 0.302, "150 K": 0.386, "200 K": 0.444, "250 K": 0.486, "300 K": 0.517, "400 K": 0.557, "500 K": 0.579, "600 K": 0.593}}, "dielectric_response": {"method": "Perturbation theory in r²SCAN+rVV10 by our DFT code, on a shifted 2×2×2 mesh, with the ions' part from the harmonic modes at Γ. One soft mode can dominate that part in a cell.", "known_error": "These weren't themselves checked against measurements. In 356 oxide cells both constants were a median 2% above those of a method in VASP, whose static constant erred by about 25% against measured oxides. That one was 1.6 to 1.8 times too high for five of nine films with much La or Zr, and only 0.4 to 0.6 of the four highest measured constants, those of Nb₂O₅, SrTa₂O₆, LaLuO₃ and a bismuth borate.", "electronic_dielectric_constant": 4.63, "static_dielectric_constant": 23.2, "mean_born_charges_e": {"Ge": 4.31, "O": -2.2, "Te": 4.41}}, "run_times": ["r²SCAN+rVV10 relaxation, perturbation theory with a field and Allen–Feldman sums in our DFT code (99 atoms): 700 s on 16 vCPUs (AMD EPYC)."]}